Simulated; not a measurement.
{"material": "amorphous SiO₂/largely crystalline HfO₂ with an oxide layer of 50% Lu and 50% Ti", "family": "dipole layers between amorphous silica and largely crystalline hafnia", "design": {"dopant": "Lu", "codopant": "Ti", "share": 50}, "added_cations_1e14_per_cm2": {"Lu": 3.63, "Ti": 3.63}, "method": "Learned potentials made this structure. NEP89 quenched the two films, and PET-MAD relaxed them, and then, with every mass set to 25 u, melted the middle of the stack at 5000 K, held it at 3200 K for 4.5 ps, cooled it to 1400 K in 9 ps and then to 100 K, and relaxed it. r²SCAN at 500 eV (PAW, Γ point, dipole correction) then relaxed it for up to 12 steps, towards 0.12 eV/Å. Atoms tagged 0 stayed where the potentials put them, and those tagged 2 moved as one body. The undoped stacks' and crystalline oxides' values were calculated beforehand in the DFT code, with the same PAW files. A threshold shift is the vacuum step of a blank, which is the same stack with a layer of HfO₂, less this stack's.", "check_against_measurements": "This method missed its check: for six elements, differences between mean shifts were 0.32 V off, where 0.25 was allowed and predicting no change gives 0.44. That supports a large change's direction, and not its size. The other quantities are unchecked. No measured shift was compared for Lu. Measured with Ti alone, in other stacks: about +0.25 V for 1 nm of its oxide (Maeng et al., Applied Physics Letters 96, 082905, 2010).", "limits": "There is no silicon channel, gate metal or fixed charge, and the layer was put at the interface by hand. The potentials have no explicit long-range electrostatics. PET-MAD's energies favour large dipoles more than r²SCAN's do, so it probably exaggerates differences between layers. The slab's free faces can set its gap. The melt's height is fixed by an assumed volume for each oxide, which the added thickness mostly repeats.", "note": "This is one small glass. Its step scatters from glass to glass by 0.6 to 1.2 V, depending on the layer, so only the mean of many is a prediction. A state's shares are as the DFT code divides it among the atoms, and another division would give other shares.", "zero_of_the_shifts": "The blank only adds HfO₂ to HfO₂, which should shift nothing, yet its vacuum step lies 0.26 ± 0.05 V from that of the stack with no layer, for an unknown cause. So the zero of these shifts is unsure by about that much, and those from the blank were mostly more negative than the measured ones. This layer's mean shift is negative from the blank and positive from the stack with no layer, so the calculation doesn't show which way it moves a threshold.", "threshold_shift_of_all_cells_V": {"mean": -0.128, "standard_error": 0.069, "cells": 127, "mean_from_the_stack_with_no_layer": 0.135}, "r2SCAN": {"vacuum_step_hafnia_less_silica_eV": -2.645, "slab_gap_eV": 2.922, "highest_filled_state_shares": {"Si": 0.03, "O": 0.92, "Hf": 0.0, "Ti": 0.0, "Lu": 0.05}, "lowest_empty_state_shares": {"Si": 0.01, "O": 0.2, "Hf": 0.02, "Ti": 0.76, "Lu": 0.01}, "threshold_shift_V": 0.713, "largest_force_left_eV_per_angstrom": 0.062, "dopants": {"Lu": {"effective_coordination_number": 5.33, "oxygen_bond_angstrom": 2.207, "share_of_its_oxygens_on_Si": 0.42, "share_of_its_oxygens_on_Hf": 0.63}, "Ti": {"effective_coordination_number": 4.19, "oxygen_bond_angstrom": 1.874, "share_of_its_oxygens_on_Si": 0.56, "share_of_its_oxygens_on_Hf": 0.44}}, "Si_O_Si_bridges": 39, "oxygens_on_one_Si": 18, "O_O_bonds": 0}, "structure_from_the_learned_potentials": {"cell_angstrom": [10.5, 10.5, 29.0], "elements": "Si O O O O Si Si O O O Si O Si O O Si Si O Si Si O O O O O O O Si O O Si O O O O O O O Si O Si Si O O Si O Si O O O O Si O O O O Si O O O Si O O Si O O Si O O Si Si Si O Hf Hf O O O O O O O O Hf O Hf O O O O O Hf O Hf O Hf O O O O O Hf Hf O O Hf Hf O O O O O Hf Hf O O O O Hf Hf O O O O Hf Hf O O O O Hf Hf O O Hf Hf O Hf Hf O O O Hf O O O Ti O Ti Ti Lu O O O O O O Lu O O O Ti Lu O Lu O", "tags": "0000010110110111001010101011001011000011011001010110110111100001101001002212221211111122212121211221211122121112221111221221121112222221122122111111111111111111111111", "positions_angstrom": [[2.89, 8.423, 5.846], [7.888, 6.806, 6.194], [8.286, 2.009, 7.172], [9.665, 8.575, 5.698], [4.387, 8.602, 5.27], [0.58, 2.7, 14.084], [6.776, 9.222, 8.727], [4.424, 3.516, 9.832], [2.88, 0.191, 11.42], [8.072, 8.752, 7.864], [7.56, 0.986, 10.927], [10.487, 4.58, 10.062], [1.938, 3.24, 6.913], [3.358, 0.496, 13.915], [5.129, 0.166, 15.904], [9.317, 5.695, 9.971], [1.843, 8.073, 8.387], [3.144, 2.26, 6.433], [7.182, 5.6, 12.2], [1.388, 6.0, 6.388], [6.266, 1.911, 10.613], [4.971, 0.527, 5.681], [1.889, 8.417, 12.458], [1.742, 9.541, 5.489], [8.037, 5.173, 10.898], [8.966, 5.626, 8.382], [9.759, 7.127, 10.531], [4.543, 7.07, 15.609], [0.643, 9.047, 7.846], [0.4, 2.81, 6.609], [10.341, 1.252, 10.283], [2.182, 4.626, 6.15], [4.388, 8.57, 11.44], [6.041, 4.48, 12.694], [7.006, 9.18, 5.436], [5.868, 2.868, 6.125], [1.496, 6.551, 7.919], [10.315, 5.756, 6.09], [2.852, 9.058, 11.3], [6.156, 7.976, 9.595], [8.16, 8.385, 6.269], [8.754, 0.719, 13.824], [9.766, 9.939, 14.094], [10.125, 0.452, 6.218], [8.85, 5.644, 6.759], [1.042, 2.29, 10.612], [0.329, 9.528, 6.308], [2.196, 8.438, 9.92], [4.987, 1.571, 8.184], [7.775, 0.481, 12.502], [10.359, 3.192, 17.96], [9.874, 1.693, 7.19], [10.445, 10.335, 10.998], [7.922, 0.835, 15.216], [2.157, 7.042, 5.41], [7.002, 8.961, 18.346], [5.432, 7.426, 10.935], [2.367, 4.523, 11.043], [7.314, 10.271, 9.853], [5.635, 9.435, 7.6], [4.702, 1.822, 6.592], [6.578, 3.609, 8.486], [3.113, 8.473, 7.463], [2.931, 1.361, 12.572], [8.866, 1.878, 10.646], [1.97, 3.516, 8.498], [1.362, 3.76, 10.006], [10.328, 1.296, 8.675], [8.047, 4.34, 6.295], [5.605, 2.594, 9.295], [7.188, 3.207, 7.017], [5.518, 9.542, 5.987], [3.43, 2.164, 21.902], [10.429, 0.694, 23.295], [1.615, 7.127, 17.682], [6.925, 2.164, 21.906], [5.174, 4.652, 23.672], [5.18, 7.093, 23.722], [5.157, 8.859, 20.105], [5.181, 9.901, 23.668], [1.586, 9.101, 15.616], [0.416, 4.312, 13.907], [8.738, 0.682, 19.581], [3.271, 9.928, 19.544], [10.273, 0.624, 16.933], [0.004, 4.486, 19.496], [10.426, 4.692, 21.715], [10.424, 7.415, 21.909], [10.435, 9.943, 21.71], [8.96, 8.586, 20.041], [1.682, 9.898, 23.666], [5.378, 7.551, 18.593], [3.427, 4.693, 21.716], [3.417, 4.3, 19.529], [10.427, 2.167, 21.908], [6.753, 4.531, 19.486], [1.63, 8.816, 20.145], [3.428, 7.413, 21.912], [8.675, 4.652, 23.67], [1.137, 2.488, 15.583], [6.932, 7.411, 21.903], [1.537, 2.026, 17.46], [9.698, 5.566, 14.745], [1.63, 0.698, 19.131], [1.682, 1.84, 23.718], [3.43, 0.694, 23.293], [5.066, 1.865, 17.187], [8.674, 7.096, 23.729], [5.373, 5.808, 15.036], [10.085, 6.202, 18.571], [8.632, 3.858, 20.008], [3.434, 9.938, 21.711], [6.928, 5.945, 23.299], [8.676, 3.282, 22.197], [2.0, 5.643, 18.909], [3.99, 8.273, 14.64], [3.114, 6.566, 16.233], [7.233, 6.39, 18.704], [6.926, 0.696, 23.297], [8.677, 8.532, 22.194], [4.884, 0.735, 19.056], [1.675, 4.648, 23.67], [8.682, 9.904, 23.662], [0.2, 8.731, 17.949], [10.446, 10.083, 19.606], [1.677, 8.529, 22.194], [3.009, 0.736, 16.828], [4.841, 5.74, 19.16], [3.373, 3.066, 17.889], [5.175, 1.845, 23.724], [5.177, 3.284, 22.197], [5.18, 8.53, 22.195], [1.671, 7.09, 23.724], [6.928, 9.941, 21.714], [10.423, 5.944, 23.3], [6.838, 0.046, 19.553], [1.649, 3.394, 20.093], [1.678, 3.282, 22.195], [3.425, 5.943, 23.302], [5.696, 3.009, 15.503], [8.676, 1.844, 23.724], [6.929, 4.689, 21.715], [8.779, 7.662, 18.304], [5.17, 3.408, 20.147], [0.548, 6.442, 16.076], [6.632, 3.329, 17.946], [10.304, 9.598, 16.011], [6.948, 0.907, 17.605], [6.484, 4.394, 14.68], [4.13, 4.265, 11.39], [1.839, 7.368, 14.39], [4.671, 6.007, 10.871], [5.605, 7.814, 16.594], [1.495, 1.916, 13.051], [6.618, 7.129, 12.033], [9.573, 2.121, 13.801], [3.399, 8.367, 18.222], [6.942, 9.716, 16.259], [3.891, 2.618, 12.336], [8.001, 5.596, 13.608], [8.768, 8.502, 16.363], [3.453, 10.098, 15.389], [10.258, 8.503, 11.971], [8.209, 4.262, 15.686], [8.434, 2.424, 16.934], [10.339, 7.115, 13.665]]}, "structure_after_r2SCAN": {"cell_angstrom": [10.5, 10.5, 29.0], "elements": "Si O O O O Si Si O O O Si O Si O O Si Si O Si Si O O O O O O O Si O O Si O O O O O O O Si O Si Si O O Si O Si O O O O Si O O O O Si O O O Si O O Si O O Si O O Si Si Si O Hf Hf O O O O O O O O Hf O Hf O O O O O Hf O Hf O Hf O O O O O Hf Hf O O Hf Hf O O O O O Hf Hf O O O O Hf Hf O O O O Hf Hf O O O O Hf Hf O O Hf Hf O Hf Hf O O O Hf O O O Ti O Ti Ti Lu O O O O O O Lu O O O Ti Lu O Lu O", "tags": "0000010110110111001010101011001011000011011001010110110111100001101001002212221211111122212121211221211122121112221111221221121112222221122122111111111111111111111111", "positions_angstrom": [[2.89, 8.423, 5.846], [7.888, 6.806, 6.194], [8.286, 2.009, 7.172], [9.665, 8.575, 5.698], [4.387, 8.602, 5.27], [0.502, 2.664, 13.934], [6.776, 9.222, 8.727], [4.38, 3.55, 9.752], [2.839, 0.203, 11.285], [8.072, 8.752, 7.864], [7.516, 1.028, 10.848], [10.497, 4.652, 10.078], [1.938, 3.24, 6.913], [3.325, 0.395, 13.757], [4.964, 0.005, 15.757], [9.302, 5.728, 9.95], [1.843, 8.073, 8.387], [3.144, 2.26, 6.433], [7.106, 5.603, 12.123], [1.388, 6.0, 6.388], [6.206, 1.94, 10.601], [4.971, 0.527, 5.681], [1.814, 8.464, 12.418], [1.742, 9.541, 5.489], [8.014, 5.206, 10.861], [8.966, 5.626, 8.382], [9.694, 7.182, 10.469], [4.402, 6.91, 15.385], [0.643, 9.047, 7.846], [0.4, 2.81, 6.609], [10.294, 1.318, 10.272], [2.182, 4.626, 6.15], [4.34, 8.581, 11.437], [5.994, 4.421, 12.537], [7.006, 9.18, 5.436], [5.868, 2.868, 6.125], [1.496, 6.551, 7.919], [10.315, 5.756, 6.09], [2.808, 9.07, 11.266], [6.155, 8.002, 9.62], [8.16, 8.385, 6.269], [8.686, 0.669, 13.675], [9.669, 9.868, 13.923], [10.125, 0.452, 6.218], [8.85, 5.644, 6.759], [0.988, 2.353, 10.617], [0.329, 9.528, 6.308], [2.168, 8.406, 9.92], [4.987, 1.571, 8.184], [7.693, 0.452, 12.39], [10.199, 3.081, 17.733], [9.874, 1.693, 7.19], [10.386, 10.416, 11.01], [7.83, 0.754, 15.048], [2.157, 7.042, 5.41], [6.832, 8.84, 18.066], [5.376, 7.445, 10.916], [2.359, 4.547, 11.03], [7.304, 10.326, 9.782], [5.635, 9.435, 7.6], [4.702, 1.822, 6.592], [6.578, 3.609, 8.486], [3.113, 8.473, 7.463], [2.9, 1.339, 12.462], [8.813, 1.944, 10.607], [1.97, 3.516, 8.498], [1.346, 3.801, 9.986], [10.328, 1.296, 8.675], [8.047, 4.34, 6.295], [5.577, 2.616, 9.269], [7.188, 3.207, 7.017], [5.518, 9.542, 5.987], [3.249, 2.056, 21.613], [10.248, 0.586, 23.006], [1.476, 7.055, 17.499], [6.744, 2.056, 21.618], [4.994, 4.543, 23.383], [4.999, 6.985, 23.434], [4.99, 8.736, 19.83], [5.0, 9.793, 23.379], [1.457, 8.963, 15.448], [0.336, 4.268, 13.725], [8.577, 0.588, 19.288], [3.109, 9.827, 19.261], [10.157, 0.507, 16.74], [-0.168, 4.382, 19.238], [10.245, 4.584, 21.426], [10.243, 7.307, 21.621], [10.254, 9.835, 21.422], [8.758, 8.496, 19.77], [1.501, 9.79, 23.377], [5.224, 7.434, 18.318], [3.246, 4.585, 21.427], [3.256, 4.206, 19.259], [10.246, 2.059, 21.62], [6.579, 4.424, 19.207], [1.469, 8.667, 19.842], [3.247, 7.305, 21.623], [8.494, 4.544, 23.382], [1.012, 2.481, 15.448], [6.751, 7.303, 21.615], [1.421, 1.954, 17.287], [9.589, 5.478, 14.599], [1.466, 0.588, 18.932], [1.501, 1.732, 23.429], [3.249, 0.586, 23.004], [4.929, 1.751, 16.954], [8.493, 6.988, 23.441], [5.181, 5.616, 14.825], [9.91, 6.112, 18.37], [8.453, 3.744, 19.74], [3.253, 9.83, 21.422], [6.747, 5.837, 23.01], [8.495, 3.174, 21.908], [1.822, 5.542, 18.694], [3.848, 8.119, 14.43], [2.988, 6.433, 16.063], [7.065, 6.271, 18.422], [6.746, 0.588, 23.009], [8.496, 8.423, 21.906], [4.728, 0.624, 18.827], [1.494, 4.54, 23.382], [8.501, 9.796, 23.374], [0.016, 8.625, 17.708], [10.27, 9.988, 19.319], [1.496, 8.421, 21.906], [2.821, 0.597, 16.632], [4.683, 5.636, 18.913], [3.247, 2.965, 17.633], [4.994, 1.737, 23.436], [4.996, 3.176, 21.908], [5.0, 8.422, 21.907], [1.49, 6.982, 23.435], [6.747, 9.833, 21.425], [10.242, 5.836, 23.011], [6.677, -0.086, 19.277], [1.489, 3.269, 19.802], [1.497, 3.174, 21.906], [3.244, 5.835, 23.013], [5.574, 2.842, 15.261], [8.495, 1.736, 23.435], [6.748, 4.581, 21.427], [8.605, 7.544, 18.04], [4.996, 3.298, 19.873], [0.416, 6.332, 15.922], [6.459, 3.209, 17.692], [10.187, 9.477, 15.819], [6.792, 0.784, 17.366], [6.379, 4.249, 14.509], [4.118, 4.261, 11.327], [1.726, 7.214, 14.21], [4.627, 6.025, 10.816], [5.498, 7.651, 16.327], [1.466, 1.845, 12.987], [6.534, 7.131, 12.042], [9.508, 2.06, 13.655], [3.262, 8.281, 17.936], [6.805, 9.587, 15.985], [3.859, 2.598, 12.261], [7.861, 5.577, 13.558], [8.626, 8.37, 16.104], [3.301, 9.953, 15.206], [10.177, 8.557, 11.91], [8.093, 4.104, 15.503], [8.309, 2.279, 16.741], [10.221, 7.03, 13.516]]}, "run_times": ["melt and quench of 2 cells with the learned potential PET-MAD, 64 runs (166 atoms): 2,174 to 5,168 s each on 4 vCPUs (AMD EPYC, Intel Xeon).", "r²SCAN relaxation, 128 runs (166 atoms): 127 to 1,199 s each on 16 vCPUs (AMD EPYC, Intel Xeon).", "HSE06 single point, 3 runs (166 atoms): 508 to 997 s each on 16 vCPUs (AMD EPYC, Intel Xeon)."]}